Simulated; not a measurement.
{"formula": "Gd2Mo2O7", "space_group": "I4_1/a", "property": "a calculation that gave no result", "of": {"calculation": "a core-hole calculation", "settings": {"element": "Gd", "functional": "hse06"}}, "method": {"name": "a core-hole calculation in HSE06, for the crystal as relaxed in r²SCAN+U (U = 2.7 eV on Mo)", "program": "dft"}, "notes": ["The remaining notes are on the crystal's structure and ground state.", "The gap in r²SCAN+U may be too narrow, but a U on Mo or W can also open a gap in a crystal that is really a metal.", "r²SCAN+U can choose the wrong magnetic order, or give one to a crystal that really has none.", "With a U, an order of the d orbitals can distort a crystal far more than it really does."], "structure": {"origin_choice": 2, "cell": {"a": 7.346, "c": 10.361}, "sites": [["Gd", "8c", 0, 0, 0], ["Mo", "8d", 0, 0, 0.5], ["O", "4a", 0, 0.25, 0.125], ["O", "8e", 0, 0.25, 0.4153], ["O", "16f", 0.2086, 0.0366, 0.6328]], "relaxed_in": "r²SCAN+U (U = 2.7 eV on Mo)", "starting_structure": "a calculated one from the Materials Project"}, "ground_state": {"method": "r²SCAN+U", "program": "dft", "energy_above_hull_meV_per_atom": 0, "magnetic_order": "ferromagnetic"}, "notes_on_the_results": {"notes": ["The electrons did not reach self-consistency.", "The remaining notes are on the crystal's structure and ground state.", "The crystal's relaxation began in space group Fd-3m with 22 atoms in the primitive cell, and didn't keep that symmetry."]}, "run_times": {"this_calculation": ["HSE06 single point, with its SCF unconverged (22 atoms, 36 k-points, spin-polarised): 80 s on 16 vCPUs (AMD EPYC).", "HSE06 single point (22 atoms, 36 k-points, spin-polarised): 24 min on 16 vCPUs (AMD EPYC).", "PBEsol+U DFPT permittivity and Born charges with their ground state (22 atoms, 5×5×5 k-mesh, 6×6×6 k-mesh for the field's response in a reduced basis, spin-polarised): 6.1 min on 32 vCPUs (Intel Xeon).", "pydefect, image-charge correction: 2 s on 4 vCPUs (AMD EPYC).", "HSE06 ΔSCF core-level binding energy from a ground state and a core-hole run, with its SCF unconverged (88 atoms, 9 k-points, spin-polarised): 54 min on 32 vCPUs (AMD EPYC).", "Together these used 39 vCPU-hours."]}}